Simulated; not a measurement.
{"formula": "Er6Ni2Sn", "space_group": "Immm", "property": "optical response and colour of a metal", "method": {"name": "r²SCAN", "program": "our DFT code", "known_error": "In our tests on 21 metals, its reflectance near 633 nm missed the measured one by 4 percentage points in the median, but by 19 to 28 in copper, TiN and AuAl₂, and in an earlier test by 38 in VN."}, "notes": ["The spectrum is that of independent particles, without local fields or spin–orbit coupling. The free electrons' damping isn't calculated, but taken as 0.1 eV. The transitions between bands are smeared by 0.1 eV, and their lifetimes, which would smooth peaks and dips, are left out.", "A reflectance is a flat surface's at normal incidence, and the colour is that of its mirror reflection in daylight. They and ε are means over polarisations. The film is free-standing and has that mean ε, and the sunlight is AM1.5G. The sphere is far smaller than the wavelength, and a value for a range is a mean over photon energy.", "The 4f electrons of Er are held in the core, so every transition from or to them is missing.", "The lowest plasmon is taken as the first energy at which ε₁ rises through zero with an ε₂ under 2, or under 5 if that zero is sharp. The strongest peak of energy loss can lie far higher. Over 8 eV ε₁ often grazes zero, so the plasmon can be many eV wide, and another zero could have counted. Its energy hasn't been tested against measurement.", "The remaining notes are on the crystal's structure and ground state.", "Er is calculated as trivalent, with its 4f electrons held in the core, so their moment and levels are left out. Its PAW file is pslibrary's, regenerated with an added f projector that was set by agreement with VASP.", "The ground state's values with spin–orbit coupling are our DFT code's without it, plus the changes that VASP finds in r²SCAN, since our DFT code can't add it with our PAW files that hold 4f electrons in the core."], "values": {"unscreened_plasma_energy_of_free_electrons_eV": 1.63, "least_unscreened_plasma_energy_over_polarisations_eV": 1.53, "polarisation_of_plasmon_and_onset": "none, as they are those of the mean ε", "lowest_plasmon_eV": 13.52, "interband_onset_eV": null, "reflectance_percent": {"450 nm": 49, "550 nm": 52, "633 nm": 55, "650 nm": 55}, "permittivity_at_633_nm": {"ε1": -2.1, "ε2": 19}, "interband_ε2": {"0.5 eV": 75, "0.75 eV": 48, "1 eV": 36, "1.25 eV": 28, "1.5 eV": 23, "2 eV": 18, "3 eV": 12, "5 eV": 6.0}, "plasmonic_quality_−ε1/ε2_at_633_nm": 0.12, "colour_CIELAB": {"L*": 77, "a*": 1, "b*": 3, "C*": 4}, "sunlight_absorbed_by_an_opaque_piece_percent": 44, "daylight_through_a_10_nm_film_percent": 28, "width_of_hyperbolic_range_eV": 0.0, "absorption_of_a_small_sphere_in_water_um2_per_um3": {"400 to 700 nm": 17, "700 to 1350 nm": 5.7}, "mean_interband_ε2_from_800_to_2500_nm": 39}, "structure": {"cell": {"a": 9.194, "b": 9.566, "c": 9.981}, "sites": [["Er", "8l", 0, 0.2932, 0.23], ["Er", "8m", 0.1913, 0, 0.1736], ["Er", "8n", 0.295, 0.3188, 0], ["Ni", "4g", 0, 0.1464, 0], ["Ni", "4i", 0, 0, 0.3744], ["Sn", "2b", 0, 0.5, 0.5], ["Sn", "2d", 0.5, 0, 0.5]], "relaxed_in": "r²SCAN", "starting_structure": "a calculated one from the Materials Project"}, "ground_state": {"method": "r²SCAN", "program": "our DFT code", "energy_above_hull_meV_per_atom": 32, "magnetic_order_without_4f_moments": "none"}, "notes_on_the_results": {"notes": ["The free electrons' plasma energy is 1.63 eV (1.7 along a, 1.5 along b and 1.7 along c). The mean ε₁ first rises through zero at 0.64 eV, but with an ε₂ of 55 that is too damped to count as a plasmon. The lowest zero that is sharp, or has little loss, is the plasmon at 13.52 eV.", "The mean ε₂ of the transitions between bands is already over 1 at 0.3 eV, the lowest energy that is looked at, so no onset is given. A clear window, in which it stays under 1 just above the plasmon, is looked for only where the plasmon lies under 5 eV.", "At 633 nm, by axis, ε is 2.4 + 17i along a, −1.1 + 18i along b and −7.7 + 21i along c. Depending on the polarisation, it reflects 48% along a, 53% along b and 62% along c, a contrast of 14 points.", "The absorption of a small sphere of it in water has no strong, clear peak between 0.5 and 5 eV, but rises to 86 μm² per μm³ by 5 eV. The sphere's plasmon needs ε₁ near −3.5 and a small ε₂.", "From 1.06 eV to 2.71 eV, ε₁ is negative for one polarisation and positive for another, and that is the widest of several such stretches. But to count as hyperbolic it has to be larger in size than ε₂ in both, and no such range is 0.05 eV wide. Within that stretch it comes nearest at 2.00 eV, where ε is 2.4 + 16i along a, −1.3 + 17i along b and −7.8 + 20i along c."]}, "run_times": {"this_property": ["Our DFT code, r²SCAN single point with independent-particle optics (18 atoms, 192 k-points, 319 bands, k·p interpolation between the k-points): 2.3 min on 16 vCPUs (AMD EPYC)."]}}